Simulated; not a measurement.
{"formula": "Co2Pt", "space_group": "C2/m", "property": "surface energy and work function", "of": {"face": "(0 0 1)", "terminations": ["Co, with Pt at 0.89 Å beneath it as cut", "Pt, with Co at 0.80 Å beneath it as cut"]}, "method": {"name": "r²SCAN on a slab", "program": "dft", "known_error": "In our r²SCAN tests on four faces of Fe and Ni, work functions were 0.25 to 1.0 eV too low, and Fe's mean surface energy matched measurement; other magnets' are untested."}, "notes": ["The slab was started in the crystal's magnetic order, and no other was tried at the face.", "The surface stress is rough: in our test on one face of a metal, it went from 0.8 to 1.9 N/m with the mesh and the thickness.", "The moments are sizes, for each element's outermost atoms, however deep those lie. Each is within a sphere whose radius is about 0.4 of its atom's shortest bond, so a change in that bond at the face changes the value by that alone.", "The cut breaks 33.0 Co–Pt (2.60 to 2.67 Å), 19.8 Co–Co (2.61 to 2.65 Å) and 13.2 Pt–Pt (2.72 Å) bonds per nm², for the two new faces together.", "The slab's two sides differ, so its energy and stress are their means, and any pair of numbers is in the order of the terminations.", "The slab is bare and stoichiometric. A learned potential (PET-OMat) chose its cut and starting positions, from which r²SCAN relaxed it, with its middle held. A reconstruction may have been missed, and no other thickness was tried.", "The values leave out spin–orbit coupling.", "The remaining notes are on the crystal's structure and ground state.", "r²SCAN puts the magnetic metals Cr, Fe and Co too low in energy beside many of their compounds, so one that has been made can seem unstable, most of all where that element is among its competing phases.", "r²SCAN can give a metal moments that are too large, or that the real one lacks, and can choose the wrong order."], "values": {"mean_surface_energy_J_per_m2": 2.16, "work_function_eV": [4.58, 4.64], "mean_tensile_surface_stress_averaged_over_directions_N_per_m": 2.0, "outer_atoms_move_out_from_slab_middle_A": [{"Co": -0.37}, {"Pt": -0.03}], "moment_within_spheres_of_topmost_atoms_μB": [{"Co": 2.22, "Pt": 0.36}, {"Co": 2.2, "Pt": 0.4}], "their_moment_within_spheres_in_the_crystal_μB": [{"Co": 2.13, "Pt": 0.38}, {"Co": 2.17, "Pt": 0.38}]}, "structure": {"cell": {"a": 8.197, "b": 3.702, "c": 5.22, "beta": 107.31}, "sites": [["Co", "2a", 0, 0, 0], ["Co", "2c", 0, 0, 0.5], ["Co", "4i", 0.3314, 0, 0.1619], ["Pt", "4i", 0.3398, 0, 0.6778]], "relaxed_in": "r²SCAN", "starting_structure": "a calculated one from the Alexandria database", "slab": {"atoms": 18, "thickness_A": 15.0, "surface_cell": {"a": 3.7, "b": 4.5, "gamma": 114.3}}}, "ground_state": {"method": "r²SCAN", "program": "dft", "energy_above_hull_meV_per_atom": 47, "magnetic_order": "ferromagnetic"}, "notes_on_the_results": {"notes": ["Another cut of this face gives 2.18 J/m².", "The remaining notes are on the crystal's structure and ground state.", "Another structure of this formula, one from Alexandria in space group Pnma, lies 6 meV per atom below the crystal."]}, "run_times": {"this_property": ["The learned potential PET-OMat, first guess at the structure, which DFT may not use (6 atoms): 10 s on 4 vCPUs (AMD EPYC).", "The learned potential PET-OMat, screening and relaxations of candidate slabs, 3 runs (at most 96 atoms): from 23 s (1 face) to 3.1 min (15 faces) on 16 vCPUs, summing to 4.1 min.", "r²SCAN relaxation in a fixed cell, 5 runs (spin-polarised, cell with vacuum): from 32 s (18 atoms, 70 k-points, 5 steps) to 6.3 min (36 atoms, 35 k-points, 5 steps) on 16 vCPUs, summing to 18 min.", "r²SCAN single point, 10 runs (spin-polarised): from 69 s (6 atoms, 3,150 k-points) to 9.0 min (36 atoms, 104 k-points, cell with vacuum) on 16 vCPUs (Intel Xeon), summing to 32 min.", "Together these used 15 vCPU-hours.", "These runs were for 5 cuts of its faces together."]}}